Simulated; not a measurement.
{"formula": "Ti3PtO", "space_group": "I4/mcm", "property": "a calculation that gave no result", "of": {"calculation": "magnetocrystalline anisotropy", "settings": {"functional": "r2SCAN", "self-consistent": false}}, "method": {"name": "magnetocrystalline anisotropy, for the crystal as relaxed in r²SCAN", "program": "dft"}, "caution": "The crystal's structure or ground state is in some doubt; see the notes after the results.", "structure": {"cell": {"a": 5.682, "c": 8.415}, "sites": [["Ti", "4a", 0, 0, 0.25], ["Ti", "8h", 0.2077, 0.7077, 0], ["Pt", "4b", 0, 0.5, 0.25], ["O", "4c", 0, 0, 0]], "relaxed_in": "r²SCAN", "starting_structure": "a calculated one, made by putting other elements into a structure from the Materials Project or the Crystallography Open Database and relaxing it with the learned potential PET-OMat"}, "ground_state": {"method": "r²SCAN", "program": "dft", "energy_above_hull_meV_per_atom": 0, "magnetic_order": "ferromagnetic"}, "notes_on_the_results": {"notes": ["The anisotropy is not settled, since the spins' response to spin–orbit coupling could not be solved.", "The remaining notes are on the crystal's structure and ground state.", "DFT often gives a metal weak moments that the real one lacks, so this one's may not be real."]}, "run_times": {"this_calculation": ["r²SCAN single point with force-theorem magnetic anisotropy, stopped by an error (10 atoms, 7×7×7 k-mesh, spin-polarised): 23 s on 16 vCPUs (AMD EPYC)."]}}